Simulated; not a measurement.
{"title": "First ligand exchange, on hydroxylated α-Al₂O₃(0001), with 15.3 bridging OH per nm²: Zr(NMe₂)₄ binds at O–H and loses NMe₂ as HNMe₂", "sort": "first ligand exchange", "process": "Steps of this sort occur in a precursor's half-cycle of atomic layer deposition. These molecules and this surface are one of many combinations that were calculated for comparison, and need not be a working process.", "equation": "O–H* + Zr(NMe₂)₄ → O–Zr(NMe₂)₃* + HNMe₂", "notation": "A star marks what is bound to the surface. NMe₂ is dimethylamido.", "surface": "hydroxylated α-Al₂O₃(0001), with 15.3 bridging OH per nm²", "molecules": ["Zr(NMe₂)₄, tetrakis(dimethylamido)zirconium (TDMAZ)", "HNMe₂, dimethylamine"], "series": [{"series": "on several surfaces: Zr(NMe₂)₄ binds at X–H and loses NMe₂ as HNMe₂", "what_changes": "the surface", "here": "hydroxylated α-Al₂O₃(0001), with 15.3 bridging OH per nm²"}, {"series": "on hydroxylated α-Al₂O₃(0001), with 15.3 bridging OH per nm²: M(NMe₂)₄ binds at O–H and loses NMe₂ as HNMe₂", "what_changes": "the central atom M", "here": "Zr"}, {"series": "on hydroxylated α-Al₂O₃(0001), with 15.3 bridging OH per nm²: ZrL₄ binds at O–H and loses L as HL", "what_changes": "the ligand L", "here": "NMe₂"}, {"series": "on hydroxylated α-Al₂O₃(0001), with 15.3 bridging OH per nm²: a precursor of Zr binds at O–H and loses NMe₂ as HNMe₂", "what_changes": "the rest of the precursor", "here": "Zr(NMe₂)₄"}, {"series": "on hydroxylated α-Al₂O₃(0001), with 15.3 bridging OH per nm²: Zr(NMe₂)₄ loses one NMe₂ after another, the first as it arrives from the gas", "what_changes": "the number of ligands already lost", "here": 0}], "method": {"slab": "The slab was cut from the bulk crystal, with 4 Al–O₃–Al layers, of which the lowest is held. Each outer Al was replaced by three H. Its back is bare and relaxed. The cell has r²SCAN+rVV10's own lattice constants. For this record DFT relaxed all but the 35 held atoms of the slab's 154 (Al₄₉H₂₁O₈₄), in a periodic cell of 12.58 by 12.58 Å at 120° (1.37 nm²) that is 25 Å high.", "dft": "Plane-wave PAW DFT in our DFT code, with a cutoff of 540 eV (around which the plane waves fade out), the Γ point alone, Gaussian smearing of 0.01 eV and a dipole correction. Each gas is one molecule in a box, at the same cutoff. Structures were converged on r²SCAN+rVV10's own forces, to 0.03 eV/Å unless a doubt says otherwise, by our optimiser, in which a learned potential only chooses the next point. Each energy is then a single point with a search for lower electronic states, magnetic ones included. The values in HSE06-D3(BJ), rev-vdW-DF2, RPBE and ωB97M-V are such single points on r²SCAN+rVV10's structures, and not those methods' own minima or saddles. RPBE has no dispersion term, so can put a state that dispersion binds, as it does a large adsorbed molecule, far too high.", "search": "Paths were searched with the potential PET-MAD (PET-MAD-S 1.6, learned from r²SCAN without spin), with D3(BJ) added. From 28 choices of reacting atoms it relaxed 214 poses with the bonds half made, tried to climb from 32 of them to saddles, and drove the bonds from 20 other starts, and found 27 paths, repeats included. The choices were of these sorts: at an OH bonded to two Al, with that group's own hydrogen; at an OH bonded to two Al, with the proton of a neighbour, an OH bonded to two Al; at an OH bonded to two Al, with that group's own hydrogen, from a start that also touches an OH bonded to two Al. A second learned potential made 192 further searches for saddles and relaxed 200 poses of the adsorbed gas. The path that is given began as the second potential's proposal. 8 of the lowest paths were then tried in DFT. The record gives one that runs downhill from the gas if there is one, and otherwise the lowest, preferring those without side reactions. A lower path, or another reaction altogether, may exist. Any barrier between the gas and the path's start wasn't searched for in DFT.", "zero_point_terms": "They are harmonic, from the vibrations of 20 atoms at and around the reacting bonds, with all the others held. Each is for r²SCAN+rVV10's own states, and needn't suit a method whose value is between others. None is given for a value whose free molecule isn't wholly among those atoms.", "warnings": "The optimiser's points go through the program's interface for dynamics, which can warn of a trajectory's energy whenever the search jumps to an unrelated structure. A real change of electronic state at a given structure shows against its single point, and is then listed as a doubt."}, "known_errors": ["This sort of step missed our check against measurements. Against 4 measured apparent activation energies, of silanes with silica's OH and of water with Al–CH₃, with zero-point terms added, r²SCAN+rVV10 was off by 0.27 eV on average (31% of their mean size), and too low in 2. On the same structures the error was 0.26 eV (30%) in HSE06-D3(BJ), 0.28 eV (33%) in rev-vdW-DF2, 0.48 eV (56%) in RPBE. Of 5 differences over 0.3 eV between those cases, r²SCAN+rVV10 had the right sign in 3, and was off by 0.45 eV (55%) on average. One reference was measured in supercritical CO₂, and one is our slope through two measured rates. No barrier of a metal precursor, or on a nitride, was checked. As a rough test of energies, one molecule's ligand exchanges in r²SCAN+rVV10 released this share of a whole cycle's measured heat, which includes the film's condensation: 72% for Al₂O₃.", "In 97 random steps of this kind, searched with one potential, a second search with twice the tries found a path more than 0.1 eV lower, or one with no barrier, in 16, where barriers averaged 0.9 eV. Three slower ones hadn't ended, and neither search can find a mechanism that wasn't among its routes.", "On our structures, mostly of non-metals, VASP's single points repeated 133 of r²SCAN+rVV10's barriers to 0.008 eV on average (1% of their mean size), and 159 reaction energies to 0.012 eV (1%). A finer k-mesh moved such values by under 0.01 eV on average (under 1%), and by 0.17 eV at most.", "Energies are electronic ones, extrapolated to no smearing, with no zero-point, thermal or entropy terms and no spin–orbit coupling. They hold for this slab and coverage, and the slab's size wasn't varied for this case."], "doubts": ["Some of these results are doubtful; see the notes after them."], "reacting_bonds": {"site_and_mechanism": "at an OH bonded to two Al, with that group's own hydrogen, from a start that also touches an OH bonded to two Al", "bonds_to_form": ["H141–N157", "Zr155–O121"], "bonds_to_break": ["O121–H141"], "pairs_that_the_search_drew_together": ["Zr155–O114"], "bonds_free_to_break_or_stay": ["Zr155–N157"]}, "outcome": "No saddle was found, and the barrier is unknown. The path ran downhill, but from a shallow minimum 0.31 eV above the adsorbed complex, and the way there wasn't calculated. So from that complex this path needs at least that much.", "values": [{"quantity": "barrier", "definition": "No saddle was found, in r²SCAN+rVV10. The other methods didn't test that.", "eV": null}, {"quantity": "adsorption energy", "definition": "The energy of the adsorbed complex less that of the reactants apart. It's negative where the gas binds, before it reacts. Only places near the reacting sites were searched.", "eV": {"r²SCAN+rVV10": -1.37, "HSE06-D3(BJ)": -1.45, "rev-vdW-DF2": -1.12, "RPBE": 1.25, "ωB97M-V": -1.4}, "agreement": "The slab's 4 methods with dispersion agree on the sign, and span 0.33 eV, or 24% of r²SCAN+rVV10's value. RPBE, without dispersion, has the opposite sign to r²SCAN+rVV10."}, {"quantity": "reaction energy", "definition": "The energy of the products apart less that of the reactants apart. It's negative where the step releases energy. The surface after was relaxed from this path's end, and may not be in its lowest form.", "eV": {"r²SCAN+rVV10": -2.11, "HSE06-D3(BJ)": -2.3, "rev-vdW-DF2": -1.88, "RPBE": -0.19, "ωB97M-V": -2.27}, "agreement": "The slab's 4 methods with dispersion agree on the sign, and span 0.42 eV, or 20% of r²SCAN+rVV10's value. RPBE, without dispersion, has the same sign as r²SCAN+rVV10."}, {"quantity": "reaction energy before anything leaves", "definition": "The energy of the path's end less that of the reactants apart.", "eV": {"r²SCAN+rVV10": -2.0, "HSE06-D3(BJ)": -2.05, "rev-vdW-DF2": -1.63, "RPBE": 1.17, "ωB97M-V": -2.21}, "agreement": "The slab's 4 methods with dispersion agree on the sign, and span 0.58 eV, or 29% of r²SCAN+rVV10's value. RPBE, without dispersion, has the opposite sign to r²SCAN+rVV10."}, {"quantity": "desorption energy of what leaves", "definition": "The energy of the products apart less that of the path's end. It includes the surface's relaxation afterwards, and no barrier to it was searched for.", "eV": {"r²SCAN+rVV10": -0.12, "HSE06-D3(BJ)": -0.26, "rev-vdW-DF2": -0.25, "RPBE": -1.36, "ωB97M-V": -0.06}, "agreement": "The slab's 4 methods with dispersion agree on the sign, and span 0.20 eV, or 167% of r²SCAN+rVV10's value. RPBE, without dispersion, has the same sign as r²SCAN+rVV10.", "zero_point_term_to_add_eV": {"r²SCAN+rVV10": -0.08}}], "notes": ["A separate search over sites and conformers found no product of this equation alone that lies more than 0.05 eV below this path's.", "DFT's first path began at -1.07 eV from the reactants apart in r²SCAN+rVV10, had no saddle, and left the barrier unknown. It then tried the proposed paths that have saddles. That gave a path whose saddles and end reach -1.14 eV, and whose last energy, with any further reactions, is -1.17 eV. It was less sound or not clearly better, so this record gives the first. The first's last energy is -2.11 eV."], "states": {"about": "All of these are r²SCAN+rVV10's, unless a key names another method. An atom's number is its place in the cell, and a bonded neighbour is any atom within about 1.3 times the sum of the covalent radii, which at a saddle can be a mere contact. Energies count from the surface before the step, with any arriving gas far away. Stiff vibrations are the harmonic ones above 1300 cm⁻¹, of the atoms around the reacting bonds alone. A slab's gap and edges are those of the whole thin slab at its k-points, surface states and underside included, so they aren't the material's own. Where a molecule has no bound empty level, its LUMO is a state of its box. The dipole is the whole cell's, and is positive where its positive end is on top.", "in_order": [{"state": "the surface before the step", "is": "a minimum", "lengths_Å": {"O121–H141": 0.96}, "stiff_vibrations_per_cm": [3837, 3895], "bonded_neighbours_Å": {"O114": "H135 0.96, Al110 1.83, Al100 1.94", "O121": "H141 0.96, Al107 1.82, Al100 1.93", "H141": "O121 0.96"}, "bader_charges_e": {"O114": -1.43, "O121": -1.44, "H141": 0.57}, "gap_eV": {"r²SCAN+rVV10": 5.0, "HSE06-D3(BJ)": 5.69}, "band_edges_from_the_vacuum_eV": {"r²SCAN+rVV10": {"highest_filled": -5.57, "lowest_empty": -0.57}, "HSE06-D3(BJ)": {"highest_filled": -6.32, "lowest_empty": -0.63}}, "dipole_e_Å": 0.84}, {"state": "the arriving gas", "is": "a molecule of ZrC₈H₂₄N₄", "lengths_Å": {"Zr155–N157": 2.06}, "bonded_neighbours_Å": {"Zr155": "N184 2.06, N166 2.06, N175 2.06, N157 2.06", "N157": "C158 1.44, C156 1.45, Zr155 2.06"}, "bader_charges_e": {"Zr155": 2.36, "N157": -1.26}, "homo_lumo_gap_eV": {"r²SCAN+rVV10": 4.14, "HSE06-D3(BJ)": 4.75}}, {"state": "the adsorbed complex", "is": "a minimum off the path, the lowest that was found with the gas whole, which may lie at another site", "energy_eV": -1.37, "lengths_Å": {"Zr155–N157": 2.08, "Zr155–O127": 2.64, "N166–H147": 1.79}, "bonded_neighbours_Å": {"O127": "H150 0.98, Al108 1.87, Al99 2.07, Zr155 2.64", "H147": "O120 0.98", "Zr155": "N157 2.08, N184 2.08, N175 2.11, N166 2.11, O127 2.64, C167 2.82", "N157": "C158 1.44, C156 1.45, Zr155 2.08", "N166": "C165 1.45, C167 1.45, Zr155 2.11"}, "bader_charges_e": {"O127": -1.49, "H147": 0.61, "Zr155": 2.39, "N157": -1.22, "N166": -1.24, "sum over the atoms from the gas": 0.09}, "gap_eV": {"r²SCAN+rVV10": 3.55, "HSE06-D3(BJ)": 4.12}, "dipole_e_Å": 0.74, "other_bonds_since_the_reactants": "O127–Zr155 formed"}, {"state": "the path's start", "is": "a minimum", "energy_eV": -1.07, "lengths_Å": {"H141–N157": 1.47, "Zr155–O121": 3.24, "O121–H141": 1.08, "Zr155–O114": 3.87, "Zr155–N157": 2.28}, "other_bonds_since_the_reactants": "O113–Zr155 and O128–Zr155 formed, and Al99–O113 parted"}, {"state": "the path's end", "is": "a minimum", "energy_eV": -2.0, "lengths_Å": {"H141–N157": 1.02, "Zr155–O121": 2.16, "O121–H141": 2.45, "Zr155–O114": 2.92, "Zr155–N157": 2.61}, "bonded_neighbours_Å": {"O114": "H135 0.96, Al110 1.82, Al100 1.96", "O121": "Al107 1.81, Al100 1.90, Zr155 2.16", "H141": "N157 1.02", "Zr155": "N166 2.11, N184 2.12, N175 2.23, N157 2.61, O121 2.16, O128 2.33", "N157": "H141 1.02, C158 1.46, C156 1.47, Zr155 2.61"}, "bader_charges_e": {"O114": -1.46, "O121": -1.58, "H141": 0.43, "Zr155": 2.53, "N157": -1.1}, "gap_eV": {"r²SCAN+rVV10": 2.91, "HSE06-D3(BJ)": 3.51}, "dipole_e_Å": 0.35, "other_bonds_since_the_reactants": "O128–Zr155 formed"}, {"state": "the surface after the step", "is": "a minimum", "lengths_Å": {"Zr155–O121": 2.07, "Zr155–O114": 2.44}, "stiff_vibrations_per_cm": [3623], "bonded_neighbours_Å": {"O114": "H135 0.97, Al110 1.85, Al100 2.06, Zr155 2.44", "O121": "Al107 1.80, Al100 1.90, Zr155 2.07", "Zr155": "O121 2.07, O128 2.35, O114 2.44, N166 2.09, N184 2.09, N175 2.16, C185 2.89"}, "bader_charges_e": {"O114": -1.46, "O121": -1.56, "Zr155": 2.52}, "gap_eV": {"r²SCAN+rVV10": 3.56, "HSE06-D3(BJ)": 4.13}, "band_edges_from_the_vacuum_eV": {"r²SCAN+rVV10": {"highest_filled": -4.49, "lowest_empty": -0.94}, "HSE06-D3(BJ)": {"highest_filled": -5.08, "lowest_empty": -0.95}}, "dipole_e_Å": 0.45, "other_bonds_since_the_reactants": "O128–Zr155 formed"}, {"state": "the leaving gas", "is": "a molecule of C₂H₇N", "lengths_Å": {"H141–N157": 1.01}, "bonded_neighbours_Å": {"H141": "N157 1.01", "N157": "H141 1.01, C156 1.45, C158 1.45"}, "bader_charges_e": {"H141": 0.34, "N157": -1.03}, "homo_lumo_gap_eV": {"r²SCAN+rVV10": 5.15, "HSE06-D3(BJ)": 5.61}}]}, "structures": {"about": "Positions in Å of the reacting groups and the atoms that hold them, with the vacuum along +z. The slab is periodic in its plane, so two bonded atoms may be printed a cell apart. The minima and saddles are r²SCAN+rVV10's.", "the path's start": "Al100 1.75 5.20 11.45; Al107 -0.91 4.69 11.72; Al110 2.74 7.79 11.72; O113 2.59 2.19 12.98; O114 1.65 6.68 12.64; O121 0.60 4.25 12.57; O128 3.22 4.65 12.76; H135 0.84 7.18 12.79; H141 0.61 4.48 13.62; Zr155 2.79 3.75 14.90; C156 -0.40 3.64 15.52; N157 0.66 4.54 15.09; C158 0.37 5.87 15.59; H159 -0.34 3.41 16.60; H160 -1.39 4.10 15.36; H161 -0.36 2.69 14.99; H162 -0.68 6.14 15.38; H163 1.00 6.61 15.12; H164 0.51 5.94 16.68; C165 1.37 0.96 15.56; N166 2.23 2.04 15.97; C167 2.72 1.77 17.30; H168 1.93 0.00 15.51; H169 0.55 0.79 16.28; H170 0.90 1.16 14.60; H171 3.49 2.49 17.59; H172 3.17 0.77 17.38; H173 1.91 1.83 18.05; C174 6.00 3.88 15.58; N175 4.87 3.05 15.23; C176 5.25 1.67 15.49; H177 5.77 4.94 15.43; H178 6.90 3.62 15.00; H179 6.29 3.77 16.64; H180 4.45 0.98 15.24; H181 6.14 1.38 14.91; H182 5.51 1.51 16.55; C183 3.42 6.78 15.54; N184 3.42 5.41 15.99; C185 3.93 5.36 17.34; H186 2.94 6.88 14.56; H187 2.89 7.45 16.23; H188 4.46 7.18 15.47; H189 4.07 4.33 17.67; H190 4.90 5.87 17.43; H191 3.24 5.85 18.05", "the path's end": "Al100 1.77 5.20 11.42; Al107 -0.83 4.67 11.77; Al110 2.74 7.79 11.72; O113 2.46 2.02 12.63; O114 1.65 6.69 12.68; O121 0.69 4.32 12.70; O128 3.18 4.67 12.64; H135 0.85 7.20 12.78; H141 -0.67 5.71 14.20; Zr155 1.84 4.44 14.53; C156 -1.51 4.90 15.81; N157 -0.40 5.62 15.19; C158 -0.34 6.99 15.70; H159 -1.44 4.98 16.90; H160 -2.49 5.31 15.51; H161 -1.47 3.85 15.54; H162 -1.33 7.48 15.70; H163 0.35 7.58 15.11; H164 0.03 6.98 16.73; C165 0.50 1.57 15.49; N166 0.85 2.95 15.65; C167 0.77 3.29 17.06; H168 1.03 0.91 16.20; H169 -0.58 1.40 15.68; H170 0.69 1.22 14.48; H171 0.85 4.36 17.23; H172 1.56 2.79 17.65; H173 -0.19 2.97 17.49; C174 4.93 4.07 15.41; N175 3.70 3.36 15.13; C176 3.79 2.06 15.73; H177 4.90 5.09 15.04; H178 5.83 3.56 15.00; H179 5.13 4.12 16.50; H180 2.93 1.43 15.51; H181 4.69 1.50 15.39; H182 3.88 2.10 16.84; C183 2.85 7.45 15.46; N184 2.62 6.04 15.68; C185 3.01 5.74 17.04; H186 2.48 7.78 14.50; H187 2.38 8.07 16.24; H188 3.93 7.69 15.52; H189 3.05 4.67 17.23; H190 4.01 6.15 17.27; H191 2.32 6.20 17.78"}, "notes_on_the_results": {"doubts": ["The products apart lie below the path's end, so the surface or the molecule has rearranged, and the desorption energy is no plain binding energy.", "One of the potential's lowest adsorbed complexes reacted as DFT relaxed it, by this step or another, so there may be a way with no barrier, or a deeper well before the saddle."]}, "run_times": ["search for the step's paths with the learned potential PET-MAD and D3(BJ) (191 atoms): 10,981 s on 16 vCPUs (AMD EPYC).", "first guesses at the step's saddles with the learned potential PET-MAD and D3(BJ) (191 atoms): 1,251 s on 16 vCPUs (AMD EPYC).", "searches for saddles and their ends with a learned potential, and not DFT, 3 runs (191 atoms): 33 to 267 s each on one shared H100.", "turning groups about their bonds, with no energies: 5 s on 4 vCPUs (AMD EPYC).", "relaxations with a learned potential, and not DFT, 2 runs (181 to 191 atoms): 66 to 69 s each on one shared H100.", "checks of the proposed structures with the learned potential PET-MAD and D3(BJ), 2 runs (191 atoms): 115 to 570 s each on 8 vCPUs (AMD EPYC).", "r²SCAN+rVV10 relaxation in our DFT code, with the learned potential PET-MAD choosing the steps, 12 runs (154 to 191 atoms): 34 to 166 s each on 16 vCPUs (AMD EPYC, Intel Xeon).", "r²SCAN+rVV10 single point in our DFT code, with a search for lower electronic states, 18 runs (154 to 191 atoms): 48 to 147 s each on 16 vCPUs (AMD EPYC, Intel Xeon).", "r²SCAN+rVV10 relaxation of a molecule in our DFT code, with the learned potential PET-MAD choosing the steps (37 atoms): 56 s on 16 vCPUs (AMD EPYC).", "r²SCAN+rVV10 single point of a molecule in our DFT code, with a search for lower electronic states (37 atoms): 48 s on 16 vCPUs (AMD EPYC).", "r²SCAN+rVV10 search for saddles and their ends in our DFT code, with the learned potential PET-MAD choosing the steps, 2 runs (191 atoms): 2,460 to 4,690 s each on 16 vCPUs (AMD EPYC, Intel Xeon).", "search for the lowest product with the learned potential PET-MAD and D3(BJ) (191 atoms): 992 s on 16 vCPUs (Intel Xeon).", "r²SCAN+rVV10 relaxation of a molecule in our DFT code, with the learned potential PET-MAD choosing the steps, 3 runs (10 atoms): 25 to 33 s each on 8 vCPUs (AMD EPYC).", "r²SCAN+rVV10 single point of a molecule in our DFT code, with a search for lower electronic states, 3 runs (10 atoms): 27 to 37 s each on 8 vCPUs (AMD EPYC).", "rev-vdW-DF2 single point of a molecule in our DFT code, with a search for lower electronic states (37 atoms): 21 s on 16 vCPUs (AMD EPYC).", "RPBE single point of a molecule in our DFT code, with a search for lower electronic states (37 atoms): 14 s on 16 vCPUs (AMD EPYC).", "HSE06-D3(BJ) single point of a molecule in our DFT code, with a search for lower electronic states (37 atoms): 14 s on one H200.", "ωB97M-V single point of a molecule in our DFT code, with a search for lower electronic states (37 atoms): 23 s on one H200.", "rev-vdW-DF2 single point of a molecule in our DFT code, with a search for lower electronic states (10 atoms): 12 s on 8 vCPUs (AMD EPYC).", "RPBE single point of a molecule in our DFT code, with a search for lower electronic states (10 atoms): 9 s on 8 vCPUs (AMD EPYC).", "HSE06-D3(BJ) single point of a molecule in our DFT code, with a search for lower electronic states (10 atoms): 18 s on 8 vCPUs (AMD EPYC).", "ωB97M-V single point of a molecule in our DFT code, with a search for lower electronic states (10 atoms): 59 s on 8 vCPUs (AMD EPYC).", "rev-vdW-DF2 single point in our DFT code, with a search for lower electronic states, 2 runs (154 to 181 atoms): 30 to 61 s each on 16 vCPUs (AMD EPYC).", "RPBE single point in our DFT code, with a search for lower electronic states, 2 runs (154 to 181 atoms): 27 to 40 s each on 16 vCPUs (AMD EPYC).", "HSE06-D3(BJ) single point in our DFT code, with a search for lower electronic states (154 atoms): 18 s on one H100.", "ωB97M-V single point in our DFT code, with a search for lower electronic states, 2 runs (154 to 181 atoms): 21 to 23 s each on one H200.", "rev-vdW-DF2 single points on 3 structures in our DFT code, with a search for lower electronic states (191 atoms): 167 s on 16 vCPUs (AMD EPYC).", "RPBE single points on 3 structures in our DFT code, with a search for lower electronic states (191 atoms): 115 s on 16 vCPUs (AMD EPYC).", "HSE06-D3(BJ) single points on 3 structures in our DFT code, with a search for lower electronic states (191 atoms): 50 s on one H200.", "ωB97M-V single points on 3 structures in our DFT code, with a search for lower electronic states (191 atoms): 79 s on one H200.", "r²SCAN+rVV10 force constants by finite differences in our DFT code, 10 runs (37 to 191 atoms): 318 to 1,421 s each on 16 vCPUs (AMD EPYC).", "r²SCAN+rVV10 force constants by finite differences in our DFT code (10 atoms): 160 s on 8 vCPUs (AMD EPYC).", "HSE06-D3(BJ) single point in our DFT code, with a search for lower electronic states (181 atoms): 13 s on one H200.", "rev-vdW-DF2 single points on 4 structures in our DFT code, with a search for lower electronic states (191 atoms): 254 s on 16 vCPUs (AMD EPYC).", "RPBE single points on 4 structures in our DFT code, with a search for lower electronic states (191 atoms): 197 s on 16 vCPUs (AMD EPYC).", "HSE06-D3(BJ) single points on 4 structures in our DFT code, with a search for lower electronic states (191 atoms): 58 s on one H200.", "ωB97M-V single points on 4 structures in our DFT code, with a search for lower electronic states (191 atoms): 100 s on one H200."]}